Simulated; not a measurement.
{"formula": "Cu2Zn7Ga2", "space_group": "C2/m", "property": "Bader charges", "method": {"name": "r²SCAN, with Bader's analysis of the density", "program": "our DFT code", "known_error": "In our tests on over 100 crystals, our DFT code's and VASP's mean charges of an element differed by 0.01 e in the median, and by about 0.3 e at most, in perchlorates, where our DFT code's match a calculation with all the electrons."}, "notes": ["Sites are numbered by element in the order of the structure's list, and are given only where an element's atoms differ by 0.05 e or more.", "A Bader charge is not an oxidation state: in a salt it's usually smaller, and in an alloy it also counts how the atoms share the space.", "Our own script averages the atoms' charges, and gives any maximum of the density on a bond between two like atoms of a non-metal or metalloid to those atoms.", "Electrons between the atoms, as in an electride, count as an atom's unless the density has a maximum there."], "structure": {"cell": {"a": 6.5, "b": 7.629, "c": 6.494, "beta": 102.17}, "sites": [["Cu", "4i", 0.3874, 0, 0.1546], ["Zn", "2a", 0, 0, 0], ["Zn", "4i", 0.1308, 0, 0.3916], ["Zn", "8j", 0.2201, 0.3153, 0.1796], ["Ga", "4h", 0, 0.3158, 0.5]], "relaxed_in": "r²SCAN", "starting_structure": "a calculated one from the Alexandria database"}, "values": {"mean_charges_e": {"Cu": -0.26, "Zn": 0.11, "Ga": -0.11}, "charges_of_unlike_sites_e": {"Zn1": -0.01, "Zn2": 0.03, "Zn3": 0.17}, "mean_basin_volumes_Å3": {"Cu": 13.2, "Zn": 14.1, "Ga": 16.1}}, "ground_state": {"method": "r²SCAN", "program": "our DFT code", "energy_above_hull_meV_per_atom": 72, "magnetic_order": "none"}, "run_times": {"this_property": ["Our DFT code, r²SCAN single point with Bader charges (11 atoms, 600 k-points): 20 s on 16 vCPUs (AMD EPYC)."]}}